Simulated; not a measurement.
{"formula": "FeWO4", "space_group": "P2/c", "property": "a calculation that gave no result", "of": {"calculation": "a search for hops in a learned potential", "settings": {"ion": "O", "by": "interstitial"}}, "method": {"name": "a search for hops in a learned potential, for the crystal as relaxed in r²SCAN+U (U = 2.5 eV on Fe and 3 eV on W)", "program": "UPET 0.3.1, and the DFT code"}, "notes": ["The remaining notes are on the crystal's structure and ground state.", "In our tests on oxides, the gap in r²SCAN with a U missed measured ones by 0.5 eV on average, and was about as often too wide as too narrow.", "r²SCAN+U can choose the wrong magnetic order, or give one to a crystal that really has none."], "caution": "The crystal's structure or ground state is in some doubt; see the notes after the results.", "structure": {"cell": {"a": 4.763, "b": 5.686, "c": 4.995, "beta": 90.15}, "sites": [["Fe", "2e", 0, 0.1718, 0.25], ["W", "2f", 0.5, 0.6799, 0.25], ["O", "4g", 0.2456, 0.1247, 0.6069], ["O", "4g", 0.2888, 0.3911, 0.0652]], "relaxed_in": "r²SCAN+U (U = 2.5 eV on Fe and 3 eV on W)", "starting_structure": "a measured one from the Crystallography Open Database"}, "ground_state": {"method": "r²SCAN+U", "program": "dft", "energy_above_hull_meV_per_atom": 0, "magnetic_order": "antiferromagnetic"}, "notes_on_the_results": {"notes": ["No barrier is given for interstitial O, since the search in the learned potential failed to reach the saddle of a hop that may decide the barrier. So DFT had no sound path to calculate. The search ran in the learned potential PET-OMat, in a supercell of 48 atoms that repeats every 7.6 Å, with the crystal's lattice held. The interstitial and its saddles were then relaxed again in a cell of 288 atoms (15.1 Å), whose energies are given. The potential has no notion of charge. The interstitial can rest in several forms. Form A is at (0.62, 0.11, 0.02), with 1 W at 1.99 Å, 1 Fe at 2.20 Å and 1 O at 1.48 Å. Form B, which is 0.01 eV lower, is at (0.34, 0.03, 0.66), with 1 W at 2.00 Å, 1 Fe at 2.10 Å and 1 O at 1.48 Å. Form C, which is 0.01 eV lower, is at (0.17, 0.23, 0.57), with 1 W at 1.98 Å, 1 Fe at 2.01 Å and 1 O at 1.48 Å. Form D, which is 0.04 eV higher, is at (0.50, 0.04, 0.25), with 1 W at 1.84 Å, 2 Fe at 2.29 Å and 6 O at 2.25 to 2.58 Å. Energies are counted from the interstitial's lowest form. The interstitial's lowest hops are one from form C to form A, of 0.90 Å, with its saddle at 0.08 eV; one from form B to form A, of 0.90 Å, at 0.13 eV; one from form C to form D, of 1.67 Å, at 0.40 eV; one from form B to form C, of 2.38 Å, at 0.40 eV; one from form B to form C, in which 2 atoms move together, by 2.43 and 2.22 Å, at 0.43 eV. Of 40 candidate hops, 15 were followed to a saddle. The search dropped 4 of the 40 beforehand, for lying over about 5 eV halfway or for sliding to another resting place. As the potential relaxes them, without DFT, the hops that it followed to a saddle cross the crystal along b at 0.43 eV, which is at best an upper limit. That figure doesn't count as a value. Halfway along, and roughly relaxed by the potential in the smaller cell, 3 hops whose saddles weren't reached lie at 0.16 eV, 0.16 eV and 0.19 eV. The search broke down there, so that is no result. Their bands had their highest images at 0.47 eV, 0.81 eV and 0.53 eV when given up, which is no result either. Every barrier, place, length and energy here, but the perfect crystal's, comes from structures that the learned potential relaxed and DFT didn't. Fixed settings of the search for hops, unless a run says otherwise: BFGS relaxes the defect's forms to 0.015 eV/Å or for 150 steps, whichever comes first. Each hop is first relaxed halfway along, in up to 5 of the roomiest ways past the atoms in between. Only hops that may bear on a barrier, and a few more, get a band, by one of those ways. Another way gets one only if its middle lies below that band's top, so a lower way can be missed. A band starts with 5 to 9 images between its ends, and has springs of 1 eV/Å² and the improved tangent. FIRE moves it to 0.3 eV/Å or for 25 steps, and then, with its top image climbing and looser limits for the others, to 0.04 eV/Å or for 80 steps. A band that passes a resting place is split there. A top image that hasn't settled is then moved on its own, by BFGS. A hop is given up if its ends relax to other places, if over 0.12 eV/Å is left on its top image, or if an atom jumps over 2.2 Å between images. In a larger cell BFGS relaxes each form and saddle to 0.01 eV/Å or for 110 steps, with a saddle kept from moving along its unstable mode, or along its band if none is found. It counts as lost there if its fastest atom's distance to one of its 4 nearest neighbours changes by over 0.3 Å. Any band still running 120 minutes into the search is stopped, and so is any relaxation at 180 minutes. Fixed settings of the denser bands in PET-OMat: up to 12 hops that still have no saddle, and may decide the easiest path or the barrier that was asked for, get such bands from two starts, and keep the lower. Those have 7 to 35 images between their ends, whatever number the run has set, and springs of 5 eV/Å². FIRE moves them whole for up to 250 steps, and only then do their top images climb, by BFGS. They are given up 220 minutes into the search, and in this potential the search's other two limits on time are 180 minutes longer than usual. Within one search, any second potential only recalculates the energies, with no atom moved, and its figures aren't given here.", "The remaining notes are on the crystal's structure and ground state.", "The lowest calculated mixture of competing phases rests on the fitted energy of Fe, with which that metal's compounds are usually off by 0.1 eV for each of its atoms, and seldom by over 0.3. Alloys and other metal-rich compounds of Fe are left out in r²SCAN+U, and one of them might lower the mixture."]}, "run_times": {"this_calculation": ["The learned potential PET-OMat, relaxations and nudged elastic bands for an interstitial's hops, then single points of the smaller cell in MACE-MPA-0 (49 atoms, at least 15 paths, minima and saddles relaxed again with 289 atoms): 4.0 h on 16 vCPUs (AMD EPYC)."]}}